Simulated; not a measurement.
{"formula": "BeI2", "space_group": "Ibam", "property": "point defect", "of": {"defect": "Cu on Be's site"}, "method": {"name": "HSE06 supercell at one k-point, with the atoms held where r²SCAN+rVV10 left them after a search in PBEsol, and corrected for its size", "program": "VASP 6.6.1, with our DFT code for the band gap and the permittivities, and pydefect 0.10.1 for the correction"}, "notes": ["Charges from +3 to −3 were calculated, in a supercell of 48 atoms whose images lie 12.0 Å apart. There, at one mean-value k-point, away from Γ, VASP relaxed 22 defect structures with PBEsol, and then, with r²SCAN+rVV10, the best at each charge that the defect held. A relaxation stops, often at its first step in the second functional, once it is predicted to gain under 4 meV more in the first or 8 meV in the second, and that gain is counted. One that runs out of steps may have up to 50 meV left. The size correction (after Kumagai and Oba) uses a static permittivity of 4.0 to 6.1 by axis.", "Where Cu has a partly filled d or f shell, its levels are less sure, since its structures and spins come from semilocal functionals, and a hybrid too can misplace such a shell.", "Only the nearest neighbours are listed, so longer bonds may be left out.", "The remaining notes are on the crystal's structure and ground state.", "A real form can lie above another if it is made at high pressure or temperature. DFT can also misrank two forms, as r²SCAN puts rutile above anatase, and hcp Co above bcc.", "The gap of a halide in r²SCAN+rVV10 is typically 25 to 35% too narrow, by our tests.", "With spin–orbit coupling a gap in r²SCAN+rVV10 is usually too narrow, so it needn't be nearer the real one than the gap without."], "caution": "Some of these results are doubtful; see the notes after them.", "values": {"host_band_gap_eV": 4.78, "stable_charges": [0, -1], "transition_levels": [{"charges": "0/-1", "above_valence_band_eV": 1.37, "below_conduction_band_eV": 3.41}]}, "structure": {"cell": {"a": 5.985, "b": 11.329, "c": 6.01}, "sites": [["Be", "4a", 0, 0, 0.25], ["I", "8j", 0.224, 0.1186, 0]], "relaxed_in": "r²SCAN+rVV10", "starting_structure": "a measured one from the Crystallography Open Database"}, "ground_state": {"method": "r²SCAN+rVV10", "program": "our DFT code", "energy_above_hull_meV_per_atom": 13, "magnetic_order": "none"}, "notes_on_the_results": {"notes": ["VASP then ran HSE06 on three of the defect's structures and on the perfect cell, with the atoms held. Those are the states that were stable in r²SCAN or might become so, with any other spin that lay lowest in PBEsol but that neither of the two could hold, and the hybrid hasn't tested any other charge. The valence-band top is the perfect cell's highest level, moved by r²SCAN's step from its k-point to the true top, and the gap of 4.8 eV is HSE06's by our DFT code. These values leave out spin–orbit coupling, which narrows the ground state's gap by 0.34 eV.", "As the Fermi level rises through the gap, the defect's charge goes from 0 to −1. (0/−1) lies 1.37 eV above the valence-band top and 3.41 eV below the conduction-band bottom. No positive state was found to be stable in the gap (though the crossing (+1/0) lies only 0.12 eV inside the valence band).", "Counting from the valence-band top, the study from r²SCAN+rVV10's energies, in the same gap, has (+1/0) at 0.28 eV; (0/−1) at 1.58 eV.", "At a charge of −1, it has 4 I at 2.61 Å and 2 Be at 2.89 Å, where Be had 4 I at 2.42 Å and 2 Be at 3.01 Å. At a charge of 0, with one unpaired electron and 49% of the atoms' spin on one Cu, it has 4 I at 2.55 Å and 1 Be at 2.93 Å, where Be had 4 I at 2.42 Å and 1 Be at 3.01 Å.", "In r²SCAN another spin lay about as low at a charge of +1. The hybrid may not have been run with that spin, so such a charge may be more stable than it seems here.", "HSE06 often makes so wide a gap too narrow, by a few tenths of an eV or, in the widest, by over 2 eV, so levels may lie further from one edge or both than is given, and one just inside the true gap may be missed.", "The remaining notes are on the crystal's structure and ground state.", "The crystal lies 13 meV per atom above another structure of this formula, a measured one (COD 1526855) in space group I4_1/acd."], "on_the_method": {"known_error": "Only two deep acceptors' levels were checked, which were 0.06 and 0.13 eV deeper than measured."}}, "run_times": {"this_property": ["Our DFT code, r²SCAN single point, 2 runs (6 atoms): 6 s (48 k-points) and 10 s (200 k-points) on 4 vCPUs (AMD EPYC).", "Our DFT code, r²SCAN single point with band energies, 3 runs (6 atoms, 48 k-points): from 6 s (bands at 11 k-points) to 11 s (bands at 77 k-points) on 4 vCPUs (AMD EPYC), summing to 24 s.", "Our DFT code, HSE06 single point with band energies (6 atoms, 32 k-points, bands at 4 k-points): 47 s on 16 vCPUs (Intel Xeon).", "Our DFT code, r²SCAN single point with band energies (6 atoms, 5×5×5 k-mesh, bands at 4 k-points): 6 s on 4 vCPUs (Intel Xeon).", "Our DFT code, r²SCAN DFPT Γ-point phonons, permittivity and Born charges with their ground state (6 atoms, 48 k-points, further k-points of its own for the field's response): 17 s on 16 vCPUs (Intel Xeon).", "pydefect, finite-size charge corrections, 26 runs: 1 to 3 s each on 4 vCPUs (AMD EPYC), summing to 53 s.", "Its runs, timed or not, include those on the perfect crystal, and the semilocal search for the defect's structures."]}}